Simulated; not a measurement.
{"formula": "Li3RhH4", "space_group": "Cmcm", "property": "band gap under pressure", "method": {"name": "r²SCAN, from cells of slightly less and more volume with the shape and atoms relaxed, at 0 K", "program": "dft", "known_error": "In our tests of r²SCAN on nine mostly stiff crystals without moments, the gap's dE/d ln V was on average 1.0 eV from the measured one and its dE/dP 7 meV per GPa, though a soft crystal's error per GPa can be many times that."}, "caution": "Some of these results are doubtful; see the notes after them.", "values": {"gap_slope_with_pressure_meV_per_GPa": -18.2, "gap_slope_with_log_volume_eV": 0.76, "least_direct_gap_slope_with_log_volume_eV": 0.53, "hydrostatic_bulk_modulus_GPa": 41.7}, "structure": {"cell": {"a": 3.743, "b": 8.901, "c": 8.793}, "sites": [["Li", "4c", 0, 0.0099, 0.25], ["Li", "8f", 0, 0.3373, 0.0699], ["Rh", "4c", 0, 0.7015, 0.25], ["H", "8f", 0, 0.1691, 0.6132], ["H", "8f", 0, 0.4362, 0.6232]], "relaxed_in": "r²SCAN", "starting_structure": "a calculated one from the Materials Project"}, "ground_state": {"method": "r²SCAN", "program": "dft", "energy_above_hull_meV_per_atom": 0, "band_gap_eV": 0.54, "magnetic_order": "none"}, "notes_on_the_results": {"notes": ["With 2% less and more volume (steps of 0.02 in ln V), and the shape and atoms relaxed, the pressure changes by +0.86 and −0.81 GPa, which is a bulk modulus of 41.7 GPa. Each 1% of volume changes a by 0.37%, b by 0.31% and c by 0.32%.", "The r²SCAN gap changes by −16 meV when squeezed and by +14 meV when stretched, so dE/d ln V is 0.76 eV and dE/dP is −18.2 meV per GPa.", "The least direct gap changes by −12 meV when squeezed and by +10 meV when stretched, so its dE/d ln V is 0.53 eV and its dE/dP is −12.8 meV per GPa.", "A slope of under 1 eV in the volume is within the method's error, so even its sign is unsure.", "The remaining notes are on the crystal's structure and ground state.", "At its size, the gap in r²SCAN is typically 20 to 40% too narrow, by our tests, and can be under half the real one."]}, "run_times": {"this_property": ["r²SCAN relaxation in a fixed cell, 6 runs (16 atoms, 320 k-points): from 9 s (1 step) to 15 s (4 steps) on 16 vCPUs (AMD EPYC), summing to 67 s.", "r²SCAN single point with band energies, 3 runs (16 atoms, 180 k-points, bands at 53 k-points): 13 to 14 s each on 4 vCPUs (AMD EPYC), summing to 40 s.", "Together these used 21 vCPU-minutes."]}}